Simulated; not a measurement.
{"property": "adsorption energy", "adsorbate": "EtNH2", "adsorbate_name": "ethylamine", "adsorbate_formula": "C2H7N", "surface": "bare NiSi(010), in the setting Pnma, whose b is the shortest axis", "series": ["Adsorption of ammonia and the primary amines, RNH2, on bare NiSi(010), in the setting Pnma, whose b is the shortest axis, changing the group R", "Adsorption of ethyl compounds, EtX, on bare NiSi(010), in the setting Pnma, whose b is the shortest axis, changing the head group X", "Adsorption of EtNH2 on bare silicides and aluminides, changing the compound"], "definition": "The energy of the slab with one adsorbate, less those of the relaxed clean slab and the free adsorbate, so that a negative one means binding. It has no zero-point, thermal or spin–orbit term.", "method": "Plane-wave PAW DFT, with a dipole correction and Gaussian smearing of 0.2 eV, extrapolated to none. r²SCAN+rVV10 relaxed the slabs at a cutoff of 570 eV with a shifted 2×2 mesh, and their energies are single points with a shifted 3×3 mesh. rev-vdW-DF2 and vdW-DF2 each relaxed the lowest structure and its references again, with no search of its own (so a looser form may be lower in it) and with the slab scaled to its own lattice, at 510 eV (570 for vdW-DF2). The free adsorbate is in a box, at Γ with 0.01 eV of smearing, relaxed from a conformer that the learned potential OrbMol chose. The DFT code's cutoffs are the middle of a smooth edge, and its single points have its search for lower electronic states. The slab's runs have no spin.", "slab": "The slab was cut from the bulk crystal, with 5 atomic layers. The lowest 2 are held at the bulk's places. Its cell has 40 Ni and 40 Si, and one adsorbate on one side, which is 0.89 per nm².", "search": "The learned potential PET-MAD with D3 and another learned potential proposed poses from 240 starts and 48 further moves. DFT took a few steps in 10 trials, and went on to relax 5. The search was for the whole molecule, and didn't look for its reactions, whose products may lie much lower. Starts were put in contact, so a barrier may lie between the gas and a structure here.", "known_errors": "This sort of face wasn't checked against measurements. On others r²SCAN+rVV10 mostly bound small adsorbates too strongly, with mean errors of 23% for atoms, radicals and CO on bare metals, 31% for other molecules there and 41% on bare conducting compounds. Against the RPA on its own structures, on Cu, Ru, Mo and TiN, r²SCAN+rVV10 bound molecules more strongly by 0.42 eV on average (44%, in 38 cases), and atoms and radicals by 0.45 eV (12%, in 17). rev-vdW-DF2 did so by 21% and 13%. In 70 random cases, two searches that were at least as thorough as this one differed by over 0.05 eV in five (by up to 1.2 eV, or about 50%), and in a sixth only one of them found a minimum with the molecule whole. So a lower structure is missed in a few per cent or more. In 25 cases, 1.3 to 2 times the area moved the energy by 0.02 eV on average (1%), and 0.19 at most. On ten metallic faces two more held layers moved CO's and O's energies by 0.06 eV on average (2%), and by 0.13 at most.", "notes": ["This five-layer slab takes a (1×2) distortion of up to 0.5 Å, which is calculated and not a measured one, and an adsorbate can change it.", "The energies here count from a higher, metastable form."], "adsorption_energy_eV": {"r²SCAN+rVV10": -1.74, "rev-vdW-DF2": -1.5, "vdW-DF2": -1.04}, "agreement": "The 3 functionals agree on the sign. They span 0.70 eV, or 40% of r²SCAN+rVV10's value.", "log10_of_the_desorption_rate_per_s": {"about": "Only an estimate, which takes the binding energy for the barrier. Its prefactor of 1e16 per second is assumed, and could be off by two or three powers of ten. Each 0.1 eV of error in the energy is about another, and r²SCAN+rVV10 mostly binds too strongly, so the true rate is probably higher, and may lie outside the range. A reaction may come first.", "150 °C": {"r²SCAN+rVV10": -5, "range_over_the_functionals": [-5, 4]}, "300 °C": {"r²SCAN+rVV10": 1, "range_over_the_functionals": [1, 7]}}, "in_r²SCAN+rVV10": {"geometry": {"about": "A bond here is a distance within 0.4 Å of the sum of two covalent radii, or 0.3 Å with H.", "binding": "Its N is bonded to 1 Si of the surface.", "bonds_to_the_surface": {"adsorbate N (which had bonds to 1 C and 2 H) to surface Si": {"ang": [1.93], "bond_index_ICOBI": [0.56]}}, "height_of_its_lowest_N_over_the_outermost_Ni_and_Si_ang": 1.77, "its_most_changed_bonds_free_and_adsorbed_ang": {"C–N": [[1.464, 1.495]], "N–H": [[1.013, 1.026], [1.014, 1.025]]}, "angles_free_and_adsorbed_deg": {"at its bonded N": [[106.4, 109.8, 110.5], [105.2, 110.7, 110.7]]}, "largest_move_in_the_slab_but_for_H_ang": {"Si": 0.07}, "shortest_distance_to_its_periodic_images_ang": 6.99}, "parts_of_the_energy_eV": {"straining_the_slab": 0.05, "straining_the_adsorbate": 0.06, "joining_the_two_in_those_shapes": -1.85}, "rVV10's_term_within_the_whole_eV": -0.32, "bader_charges_e": {"net_on_the_adsorbate's_atoms": -0.05, "at_its_closest_bonds_before_and_after": {"adsorbate N (which had bonds to 1 C and 2 H)": [-1.04, -1.31], "surface Si": [0.27, 0.73]}}, "dipole_of_the_free_adsorbate_debye": 1.26, "work_function_clean_and_covered_eV": [4.81, 3.77], "other_relaxed_structures": [{"binding": "Its N is bonded to 1 Si of the surface.", "closest_bonds": ["adsorbate N (which had bonds to 1 C and 2 H) to surface Si, 1.93 Å"], "energy_from_the_same_zero_eV": -1.69}, {"binding": "Its N is bonded to 1 Ni of the surface.", "closest_bonds": ["adsorbate N (which had bonds to 1 C and 2 H) to surface Ni, 2.05 Å"], "energy_from_the_same_zero_eV": -1.33}], "structure": {"about": "In Å, from the slab's nearest atom, with z along the outward normal.", "cell_ang": [[10.179, 0.0, 0.0], [0.0, 11.095, 0.0], [0.0, 0.0, 28.0]], "adsorbate": ["C -1.43 0.31 3.06", "C 0.06 0.16 2.92", "N 0.41 -0.71 1.75", "H -1.93 -0.66 3.14", "H -1.66 0.89 3.96", "H -1.87 0.84 2.21", "H 0.54 1.12 2.73", "H 0.51 -0.28 3.81", "H -0.07 -1.62 1.82", "H 1.41 -0.93 1.74"], "nearest_atoms_of_the_slab": ["Si 0.00 0.00 0.00", "Ni -1.70 1.46 -0.03", "Si 2.58 -2.72 0.04", "Ni 0.88 2.19 -0.13", "Si -2.53 -2.67 0.08", "Ni 0.86 -4.12 -0.03", "Ni 0.97 -1.65 -1.44", "Ni -4.18 2.19 -0.09", "Si 1.91 0.56 -1.43", "Ni 3.40 1.44 -0.01", "Ni -1.58 -1.05 -1.35", "Si -2.40 3.69 -0.01", "Si -0.66 -3.27 -1.45", "Ni 3.52 -1.06 -1.38"]}}, "as_the_other_functionals_relaxed_it": {"rev-vdW-DF2": {"lattice_longer_by_percent": 0.9, "bond_from_its_N_to_Si_ang": 1.96, "clean_slab's_largest_move_from_r²SCAN+rVV10's_scaled_one_ang": 0.5}, "vdW-DF2": {"lattice_longer_by_percent": 4.0, "bond_from_its_N_to_Si_ang": 2.03, "clean_slab's_largest_move_from_r²SCAN+rVV10's_scaled_one_ang": 0.5}}, "orbital_levels_from_the_vacuum_eV": {"about": "An empty level within 1.2 eV of the vacuum is left out.", "r²SCAN+rVV10": {"free_adsorbate": {"highest_filled": -5.68}}}, "runs_below": "They are those on the slab with its adsorbate, and any that ran out of memory. The references' had like inputs, and are left out with their warnings. The first steps were stopped after six on purpose, which the DFT code can call a failure.", "run_times": ["relaxations with a learned potential, and not DFT (90 atoms): 27 s on one shared H100.", "search for poses with the learned potential PET-MAD-S 1.6.0 and D3 (90 atoms): 954 s on 16 vCPUs (Intel Xeon).", "r²SCAN+rVV10 first steps from several poses in the DFT code, 3 runs (90 atoms): 385 to 699 s each on 8 vCPUs (AMD EPYC).", "r²SCAN+rVV10 relaxation, 5 runs (90 atoms): 79 to 898 s each on 8 vCPUs (AMD EPYC, Intel Xeon).", "run in the DFT code that needed more memory: 688 s on 8 vCPUs (Intel Xeon).", "r²SCAN+rVV10 single point (90 atoms): 1,350 s on 16 vCPUs (Intel Xeon).", "r²SCAN+rVV10 single point, 4 runs (90 atoms): 341 to 545 s each on 8 vCPUs (AMD EPYC, Intel Xeon).", "rev-vdW-DF2 relaxation (90 atoms): 345 s on 8 vCPUs (AMD EPYC).", "rev-vdW-DF2 single point (90 atoms): 181 s on 8 vCPUs (Intel Xeon).", "vdW-DF2 relaxation (90 atoms): 1,603 s on 8 vCPUs (Intel Xeon).", "vdW-DF2 single point (90 atoms): 111 s on 8 vCPUs (AMD EPYC)."]}